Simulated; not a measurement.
{"formula": "HgBeS2", "space_group": "Pna2_1", "property": "point defect", "of": {"defect": "N on S's site", "site": ["S", "4a", 0.1122, 0.1553, 0.5956]}, "method": {"name": "r²SCAN supercell at one k-point, searched from several starting structures in PBEsol, corrected for its size, and set against HSE06's band edges", "program": "VASP 6.6.1, with our DFT code for the band edges and the permittivity, and pydefect 0.10.1 for the correction", "known_error": "Twenty-four acceptors' levels were 0.26 eV from measured ones on average, and mostly too deep; formation energies were 0.5 eV off for Schottky and Frenkel pairs, nearly all in halides, and a like calculation of neutral oxygen vacancies was 0.8 eV off."}, "notes": ["N₂ is taken as no richer than at 1000 K and 1 bar, and all else is at 0 K.", "The remaining notes are on the crystal's structure and ground state.", "The gap in r²SCAN is typically 20 to 30% too narrow, by our tests."], "caution": "Some of these results are doubtful; see the notes after them.", "values": {"host_band_gap_eV": 2.58, "stable_charges": [1, -1], "transition_levels": [{"charges": "+1/-1", "above_valence_band_eV": 0.59, "below_conduction_band_eV": 1.99}], "formation_energy_with_fermi_level_at_valence_band_top_eV": {"+1": 2.81, "-1": 3.98}, "formation_energy_with_fermi_level_in_mid_gap_eV": 2.69, "growth_for_these_energies": {"favours_the_defect": "most", "chemical_potentials_from_elements_at_0_K_eV": {"N": -1.03, "S": -0.48}, "in_equilibrium_with": ["the phases into which the crystal would decompose, in its place", "elemental Hg", "N₂ gas at 1000 K and 1 bar", "solid HgS from the Materials Project"]}}, "structure": {"cell": {"a": 6.446, "b": 7.65, "c": 6.249}, "sites": [["Hg", "4a", 0.0867, 0.1249, 0], ["Be", "4a", 0.0701, 0.6254, 0.0065], ["S", "4a", 0.0507, 0.5936, 0.6683], ["S", "4a", 0.1122, 0.1553, 0.5956]], "relaxed_in": "r²SCAN", "starting_structure": "a calculated one from the Alexandria database"}, "ground_state": {"method": "r²SCAN", "program": "our DFT code", "energy_above_hull_meV_per_atom": 44, "magnetic_order": "none"}, "notes_on_the_results": {"notes": ["Charges from +1 to −1 were calculated, in a supercell of 64 atoms whose images lie 11.8 Å apart. There, at one mean-value k-point, away from Γ, VASP relaxed ten defect structures with PBEsol, and then, with r²SCAN, the best at each charge that the defect held. A relaxation stops, often at its first step in the second functional, once it is predicted to gain under 4 meV more in the first or 8 meV in the second, and that gain is counted. One that runs out of steps may have up to 50 meV left. The size correction (after Kumagai and Oba) uses a static permittivity of 12.7 to 13.5 by axis. Of two sites it is on the one that is lowest at a charge of −1, by 0.01 eV in PBEsol. Its other charges were started only there, and on another site its levels may differ.", "Aligned by the mean electrostatic potential, HSE06's valence-band top lies 0.40 eV below r²SCAN's, and its conduction-band bottom 0.19 eV above r²SCAN's, whose gap is 1.99 eV with the supercell's settings. These values leave out spin–orbit coupling, which hardly changes the ground state's gap. Unless it is said below, a deep level stays put while those edges move, so its depth changes by that edge's shift.", "The level (+1/−1) takes more than one electron at once (negative U), and there the charge 0 lies 0.10 eV higher with its hole self-trapped (and its self-interaction taken out).", "At a charge of −1, it has 2 Be at 1.66 Å and 2 Hg at 2.22 to 2.25 Å, where S had 2 Be at 2.13 Å and 2 Hg at 2.56 Å. At a charge of +1, it has 2 Be at 1.70 to 1.76 Å, 1 S at 1.81 Å and 1 Hg at 2.28 Å, where S had 2 Be at 2.13 Å and 2 Hg at 2.56 Å (of which 1 Hg is now 3.98 Å away), and lies 0.9 Å off the site, and one S atom has moved 0.9 Å towards the defect's site.", "These energies put the crystal 44 meV per atom above its competing phases of other formulas, so it is taken as level with them, which narrows the chemical potentials' range or fixes them.", "The following capture's numbers are only for information, and aren't settled, since one of its two states is never stable. At a charge of 0 the defect can capture an electron from the conduction-band bottom, which frees 2.09 eV. The atoms then move, by 16.6 amu^½ Å in mass-weighted distance, and give 1.16 eV to phonons, so the emission peaks at 0.93 eV. Of that relaxation, 0.16 eV is the correction for the cell's size, mostly for the ions' polarisation beyond it. The motion and its forces are only those within the cell. By the forces that set off that motion, the phonons' mean energy is 34 meV, and so the Huang–Rhys factor is 34. That makes the band 0.47 eV wide at half its height in the cold, and 0.62 eV at 300 K. The two states' parabolas cross 0.19 eV up, which is the classical barrier to capture without light. Any error in HSE06's gap passes into these energies. This capture is at the level (0/−1), 0.49 eV above the valence-band top and 2.09 eV below the conduction-band bottom. That isn't among the levels above, since the state at a charge of 0 misses being stable by 0.10 eV where it comes nearest. In that state the hole traps itself. 64% of its orbital is on one N, with 7% on one Hg nearby. The N's 2 bonds to Be, of 1.66 Å, hardly change, and its 2 bonds to Hg, of 2.22 to 2.25 Å, change by between −0.07 and +1.38 Å. The N moves 0.63 Å relative to those neighbours.", "With the Fermi level at the valence-band top, the formation energy is 3.50 eV at a charge of 0. By these runs that charge is never stable.", "Only the nearest neighbours are listed, so longer bonds may be left out. HSE06 often makes so wide a gap too narrow, by a few tenths of an eV or, in the widest, by over 2 eV, so levels may lie further from one edge or both than is given, and one just inside the true gap may be missed. The edges' error also passes into the formation energies of charged states, and of those with a shallow or localised carrier."]}, "run_times": {"this_property": ["Our DFT code, r²SCAN single point (16 atoms, 36 k-points): 13 s on 4 vCPUs (AMD EPYC).", "Our DFT code, HSE06 single point (16 atoms, 36 k-points): 59 s on 16 vCPUs (AMD EPYC).", "Our DFT code, r²SCAN single point with band energies (16 atoms, 64 k-points, bands at 4 k-points): 16 s on 4 vCPUs (AMD EPYC).", "Our DFT code, r²SCAN DFPT Γ-point phonons, permittivity and Born charges with their ground state (16 atoms, 54 k-points, further k-points of its own for the field's response): 54 s on 16 vCPUs (AMD EPYC).", "pydefect, finite-size charge corrections, 14 runs: 1 to 4 s each on 4 vCPUs, summing to 32 s.", "Its runs, timed or not, include those on the perfect crystal, and any on an element, but not those behind its hull of competing phases."]}}